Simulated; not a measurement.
{"formula": "Y2Al2Ge", "space_group": "Cmcm", "property": "relaxed structure and formation energy", "method": {"name": "r²SCAN", "program": "dft", "known_error": "On alloys and other crystals with few anions or none in our tests, it missed measured formation enthalpies by 0.05 eV per atom and volumes by 1.5% on average. Its competing phases and elements may have used any of our builds. Put on one zero, their energies agreed within 0.13 meV per atom in nine of ten, but about one magnetic run in fifty ended in another state."}, "notes": ["A learned potential took the relaxation's first steps, and DFT finished it. No distortion of lower symmetry was looked for, except any that an order of spins or orbitals brings, so the crystal may be unstable against one.", "The hull is built from a list of measured and predicted phases of these elements, in the same method. Most of those were relaxed by a learned potential and then loosely by DFT, which in a few left the potential's cell as it was.", "In our tests the cohesive energies of 22 transition metals missed by 0.4 eV per atom on average, and a compound carries its elements' errors in proportion.", "The states at the Fermi level are averaged over about 0.1 eV.", "A label such as Y1 counts that element's sites, in the structure's order.", "The formation energy is relative to hcp Y (ferromagnetic in r²SCAN, unlike the real metal; the moments lower that metal by about 40 meV per Y atom), fcc Al and diamond Ge.", "Our list of phases has no other structure of this formula, so none was compared."], "values": {"formation_energy_eV_per_atom": -0.715, "energy_above_hull_meV_per_atom": 24, "cohesive_energy_eV_per_atom": 4.58, "band_gap_eV": 0.0, "states_at_fermi_level_per_eV_per_atom": 0.49, "unenhanced_sommerfeld_coefficient_mJ_per_K2_per_mol_of_atoms": 1.16, "density_g_per_cm3": 4.51, "volume_Å3_per_atom": 22.42, "magnetic_order": "none", "list_of_orders": [{"order": "parallel spins", "energy_meV_per_magnetic_atom": -2.3}, {"order": "no moments", "energy_meV_per_magnetic_atom": 0}], "dimensions_of_bonding": 3, "is_polar": false, "nearest_neighbours_Å": {"Al–Al": 2.51, "Al–Ge": 2.51, "Y–Ge": 2.99, "Y–Al": 3.08}, "neighbours": {"Y1": "10 Al (4 at 3.17, 4 at 3.24 and 2 at 3.28 Å) and 2 Ge at 3.50 Å", "Y2": "5 Ge (1 at 2.99 and 4 at 3.01 Å) and 2 Al at 3.08 Å", "Al1": "2 Ge at 2.51 Å, 1 Al at 2.51 Å and 6 Y (2 at 3.08 and 4 at 3.17 Å)", "Al2": "3 Al (1 at 2.51 and 2 at 2.53 Å) and 6 Y (4 at 3.24 and 2 at 3.28 Å)", "Ge": "2 Al at 2.51 Å (103° apart) and 7 Y (1 at 2.99, 4 at 3.01 and 2 at 3.50 Å)"}, "shortest_distances_of_other_pairs_Å": {"Y–Y": 3.78, "Ge–Ge": 3.94}, "lowest_mixture_of_other_formulas": [{"formula": "YAl2", "space_group": "Fd-3m", "share_of_atoms": 0.6, "formation_energy_eV_per_atom": -0.581, "structure_is_from": "the Materials Project"}, {"formula": "YGe", "space_group": "Cmcm", "share_of_atoms": 0.4, "formation_energy_eV_per_atom": -0.977, "structure_is_from": "the Materials Project"}], "energy_above_that_mixture_meV_per_atom": 24}, "structure": {"cell": {"a": 3.94, "b": 26.037, "c": 4.371}, "sites": [["Y", "4c", 0, 0.0761, 0.25], ["Y", "4c", 0, 0.7044, 0.25], ["Al", "4c", 0, 0.379, 0.25], ["Al", "4c", 0, 0.4756, 0.25], ["Ge", "4c", 0, 0.8191, 0.25]], "relaxed_in": "r²SCAN", "before_relaxation": {"source": "a guess, made by putting other elements into another crystal's structure, and relaxing or resizing it with learned potentials", "space_group": "Cmcm", "cell": {"a": 3.952, "b": 26.063, "c": 4.366}, "sites": [["Y", "4c", 0, 0.0747, 0.25], ["Y", "4c", 0, 0.7044, 0.25], ["Al", "4c", 0, 0.3796, 0.25], ["Al", "4c", 0, 0.4759, 0.25], ["Ge", "4c", 0, 0.8191, 0.25]]}}, "notes_on_the_results": {"notes": ["The relaxed crystal is itself among the listed phases, one built by analogy with a form of La₂Al₂Ge.", "This is the lowest state found from eight collinear starts. The list's distances and energies, per magnetic atom, are from rougher runs with fewer k-points, on the structure relaxed from parallel spins. With the two compared states relaxed and with the full k-points, the lowest of them loses its moments. The atoms that count as magnetic here are half of the Y."]}, "run_times": {"relaxation_and_ground_state": ["The learned potential PET-MAD, first guess at the structure, which DFT may not use (10 atoms): 11 s on 4 vCPUs (AMD EPYC).", "r²SCAN single point, 7 runs (10 atoms): from 10 s (160 k-points, light settings) to 23 s (160 k-points, spin-polarised, light settings) on 4 vCPUs (AMD EPYC), summing to 1.8 min.", "r²SCAN single point, 9 runs: from 8 s (10 atoms, 495 k-points) to 39 s (20 atoms, 80 k-points, spin-polarised, light settings) on 16 vCPUs (AMD EPYC), summing to 3.8 min.", "r²SCAN relaxation, 3 runs (10 atoms): from 13 s (495 k-points, 4 steps) to 27 s (200 k-points, spin-polarised, 5 steps) on 16 vCPUs (AMD EPYC), summing to 64 s.", "r²SCAN single point with band energies (10 atoms, 200 k-points, bands at 179 k-points): 12 s on 16 vCPUs (AMD EPYC).", "Together these used 88 vCPU-minutes."]}}